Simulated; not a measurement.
{"formula": "SrThNb2O8", "space_group": "I-4", "property": "orbital make-up of the electronic states", "method": {"name": "r²SCAN, with Löwdin's projections of the states", "program": "our DFT code", "known_error": "In our tests on 61 crystals, our DFT code and VASP agreed within 0.05 eV on a centre and 1 point on a share nine times in ten, but another choice of orbitals often changes a share by 10 to 60% of itself, and typically moves a centre by 0.1 eV, or by 0.3 for an early metal's d and 0.7 for a metal's p."}, "notes": ["Our DFT code projects the states on free atoms' orbitals, made orthogonal by Löwdin's method, and our own script averages over energy, so counts and shares are approximate.", "A shell's centre is the mean energy of the middle 80% of its filled states, over all its element's atoms, and its marks are the means around their 10% and 90% points. Its count includes its share of the bonds, so a formally empty shell has one too.", "What a shell has below the lowest energy that is counted, as in the 2s bands of N, O and F, is left out, so its count can be short.", "Energies are from the valence-band top, and states are counted down to −12 eV. A shell may have gaps between its marks, so its centre is a mean and needn't be a level. Weight in a distant band can pull a mark far out, and the centre too.", "The shares of the highest filled and the lowest empty state are means over any states that are degenerate with them. Those within 0.3 eV can differ, since a flatter band nearby can outweigh that state.", "In reality the 5f states of Th are much changed by spin–orbit coupling and by correlation, which are left out, so their figures are only a rough guide.", "The rest of the states lies in shells that aren't named, such as most elements' outer s, or in no orbital, as between the atoms. Most metals' empty p shells aren't projected on, so their neighbours' counts and shares take in part of that weight.", "The empty d shell of Sr is projected on for the shares, and not for the counts.", "The d shells of Sr and Th are wide enough to take in part of the neighbours' states, so their weight in the filled states can be too high.", "The f shell of Th is empty in the free atom, so its count is mixed in from other states, and its weight in the filled states depends much on the projection.", "r²SCAN puts the empty f levels of Th too low, so their share of the lowest empty states can be too high.", "These states are calculated without spin–orbit coupling, which would split Th 5f and Th 6d.", "The remaining notes are on the crystal's structure and ground state.", "In a wide-gap oxide of Ti, V, Nb, Ta, Mo or W, the gap in r²SCAN is typically 0 to 15% below the measured edge of absorption, by our tests."], "values": {"filled_shells": {"Th 6d": {"electrons_per_atom": 1.3, "centre_eV": -2.96, "lower_mark_eV": -3.9, "upper_mark_eV": -1.2}, "Th 5f": {"electrons_per_atom": 0.6, "centre_eV": -1.83, "lower_mark_eV": -3.1, "upper_mark_eV": -0.5}, "Nb 4d": {"electrons_per_atom": 2.6, "centre_eV": -3.08, "lower_mark_eV": -3.9, "upper_mark_eV": -1.8}, "O 2p": {"electrons_per_atom": 4.8, "centre_eV": -1.86, "lower_mark_eV": -3.6, "upper_mark_eV": -0.3}}, "shares_within_0.3_eV_of_the_valence_band_top_percent": {"O 2p": 95, "Nb 4d": 1, "Th 5f": 1, "the rest": 3}, "shares_within_0.3_eV_of_the_conduction_band_bottom_percent": {"Nb 4d": 65, "O 2p": 15, "Th 5f": 9, "Th 6d": 5, "Sr 4d": 1, "the rest": 4}, "shares_of_the_highest_filled_state_percent": {"O 2p": 97, "the rest": 2}, "shares_of_the_lowest_empty_state_percent": {"Nb 4d": 70, "Th 6d": 13, "O 2p": 8, "Sr 4d": 2, "Th 5f": 2, "the rest": 5}}, "structure": {"cell": {"a": 5.373, "c": 11.512}, "sites": [["Sr", "2a", 0, 0, 0], ["Th", "2c", 0, 0.5, 0.25], ["Nb", "2b", 0, 0, 0.5], ["Nb", "2d", 0, 0.5, 0.75], ["O", "8g", 0.1548, 0.2434, 0.4093], ["O", "8g", 0.1733, 0.7443, 0.8322]], "relaxed_in": "r²SCAN", "starting_structure": "a calculated one from the Alexandria database"}, "ground_state": {"method": "r²SCAN", "program": "our DFT code", "energy_above_hull_meV_per_atom": 20, "magnetic_order": "none"}, "run_times": {"this_property": ["Our DFT code, r²SCAN single point with density of states, 2 runs (12 atoms, 5×5×5 k-mesh, 12×12×12 k-mesh for the density of states): 40 to 59 s each on 16 vCPUs (Intel Xeon).", "Of these, the runs added for the analysis of the shells (methods run: r²SCAN) used 16 vCPU-minutes.", "Of these, the runs added for the analysis of the band edges (methods run: r²SCAN) used 11 vCPU-minutes.", "A calculation may also rest on runs that weren't added for it."]}}